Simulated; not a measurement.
{"step": "CH2CCHCHCHCHCC* → CCHCHCHCHCC* + CH2*", "face": "θ-CuAl₂(101)", "about": "Part of a network of reactions for the thermal atomic layer deposition of CuAl2 on itself. The slab was cut from the crystal at rev-vdW-DF2's lattice (a = 6.044, c = 4.870 Å), and is 6.3 Å thick, with its lowest 42% of atoms held and Al and Cu outermost. In rev-vdW-DF2 its surface energy is 20% above that of the lowest face that was tried, (001), at chemical potentials midway between those of the film's equilibria with its two neighbouring solids. In rev-vdW-DF2's tests of this slab with Cl, CO and an adatom, a finer k-mesh than the energies' moved an energy of adsorption by up to 0.03 eV (2.5%), a wider cell (where the site was the same) by 0.01 eV (1.1%), and more held layers by 0.11 eV (10.4%), where the percentages are of those energies' mean size. By rev-vdW-DF2's static energies this ending would take up more Al even at the film's Al-poor limit, so a lone fragment here binds to a face that would probably be partly covered. The film is taken to be this form of the crystal, though it may grow in another, or be amorphous.", "method": "Plane-wave PAW DFT in our DFT code. rev-vdW-DF2 made the structures and vibrations, from starts that learned potentials proposed, and r²SCAN+rVV10, optB88-vdW and RPBE are single points on those structures. optB88-vdW is close kin to rev-vdW-DF2, so their agreement shows little, and RPBE has no dispersion, so it binds large fragments too weakly. A star marks what is adsorbed. Each fragment is alone in its cell on a clean face, where a film that grows is crowded and rough. Energies are electronic, with no zero-point energy unless they say so. The slab is Al48Cu24, with its lowest 30 atoms held, in a cell of 1.41 nm² by 25 Å, with a dipole correction. Its k-mesh is 2×2 shifted for structures and 3×3 shifted for energies, which are extrapolated from a Gaussian smearing of 0.2 eV. Each energy had a search for lower electronic states. rev-vdW-DF2's also tested for a magnet, and the other methods have spin only where it found one. Wavenumbers are with the slab held still, so by the reduced mass the stretch of a bond to one of its atoms is too low, by up to about half where that atom is much the lighter. Reactants and products are each at their lowest found, and apart, from runs that aren't among those timed here. Atoms count as bonded within 1.22 times the sum of their covalent radii plus 0.1 Å, and hollows of different stacking aren't told apart.", "search": "The learned potential PET-MAD began 18 scans and 40 guesses with the bonds half made, and refined the lowest, which it also tried at 24 other places. Another learned potential climbed from 32 copies of the lowest tops. DFT tried 4 of the lowest paths, and a lower one may exist. Moves between sites and conformers are taken to be faster than the step. One calculator jumped between all these structures, which is the likely cause of any warning on its trajectory's energy.", "known_errors": ["Against 15 barriers of small molecules on Ru, Rh, Ir and NiAl, derived from measurements (three are those of functionals that match molecular beams, one of them RPBE), the mean absolute error was 0.41 eV (46% of the mean size) in rev-vdW-DF2, 0.50 (55%) in r²SCAN+rVV10, 0.35 (39%) in optB88-vdW and 0.16 (18%) in RPBE. On average rev-vdW-DF2 put the 7 from the gas 0.56 eV (77%) too low, the 5 splittings on the surface 0.29 eV (31%) too low and the 3 recombinations 0.28 eV (22%) too high. In rev-vdW-DF2, 29 differences between them of over 0.2 eV (0.87 on average) were 58% off, and 86% had the right sign. So rev-vdW-DF2 missed our pass mark (0.2 eV and 25%, with differences under 50% off and 85% right in sign). RPBE met it. Trends between faces are barely tested. No measured case had a halogen, a precursor or a large ligand, or was on Mo or a silicide.", "A random 162 steps were searched again on PET-MAD alone, about three times as hard and from another seed. In rev-vdW-DF2 its top was over 0.1 eV lower (about 14% of a typical barrier) in 24, and that much higher in 11. Only 10 of the lower ones were converged saddles that lead to the products, and those were at most 0.5 eV lower.", "As a test of the program alone, VASP made r²SCAN+rVV10 single points on the same structures for 1099 steps of smaller fragments without spin. Its barriers differed from our DFT code's by a mean 0.004 eV (0.6% of their mean size), and by at most 0.03."], "outcome": "The top is a saddle that was converged on DFT's forces, with a negative curvature along its mode. DFT relaxations from its two sides gave the structures before and after it. Those could stop at 0.05 eV/Å, so either may be a shelf and no true minimum.", "top_above_the_reactants_eV": {"rev-vdW-DF2": 1.66, "r²SCAN+rVV10": 1.6, "optB88-vdW": 1.64, "RPBE": 1.15, "range": "0.51 eV, 34% of their mean size (0.06 eV without RPBE)"}, "reaction_energy_eV": {"rev-vdW-DF2": 0.67, "r²SCAN+rVV10": 0.74, "optB88-vdW": 0.58, "RPBE": 0.36, "range": "0.38 eV, 65% of their mean size (0.16 eV without RPBE)", "signs": "agree"}, "rates": {"about": "By transition-state theory, at kT/h over the highest in free energy of the top and the two sides, with no tunnelling, diffusion or count of equivalent paths. Where two fragments meet, a constant is per site, and is to be multiplied by both coverages. The adsorbate's atoms vibrate harmonically on a rigid slab, with imaginary modes and those under 50 cm⁻¹ raised to that, which understates the entropy of what is loosely bound.", "°C": [200, 300, 400], "forward": {"rev-vdW-DF2_zero_point_change_to_the_top_eV": -0.06, "rev-vdW-DF2_prefactor_over_the_top_at_300_°C_per_s": "1.2e+14", "log10_rate_constant_per_s": {"rev-vdW-DF2": [-3.2, -0.1, 2.1], "r²SCAN+rVV10": [-2.4, 0.6, 2.7], "optB88-vdW": [-2.9, 0.2, 2.3], "RPBE": [2.3, 4.4, 6.0], "range": [5.5, 4.5, 3.9], "range_without_RPBE": [0.8, 0.7, 0.6]}}, "backward": {"rev-vdW-DF2_zero_point_change_to_the_top_eV": 0.01, "rev-vdW-DF2_prefactor_over_the_top_at_300_°C_per_s": "9.7e+12", "log10_rate_constant_per_s": {"rev-vdW-DF2": [2.2, 4.1, 5.5], "r²SCAN+rVV10": [3.7, 5.4, 6.5], "optB88-vdW": [1.5, 3.6, 5.0], "RPBE": [4.4, 5.9, 7.0], "range": [2.9, 2.3, 2.0], "range_without_RPBE": [2.2, 1.8, 1.5]}}}, "in_rev-vdW-DF2": {"apart": {"CH2CCHCHCHCHCC*": "C to 4 Al; C to 1 Al and 1 Cu (×2); C to 1 Al (×2); C to 1 Cu", "CH2*": "C to 2 Al and 1 Cu", "CCHCHCHCHCC*": "C to 3 Al; C to 2 Al; C to 2 Al and 1 Cu"}, "along_the_path": {"before": {"eV_against_the_top_on_the_structures_mesh": -0.58, "parting_C11–C12_Å": 1.54, "bonded": "C to 1 Al and 1 Cu (×2); C to 1 Al; C to 2 Al and 1 Cu"}, "top": {"eV_against_the_top_on_the_structures_mesh": 0.0, "parting_C11–C12_Å": 2.23, "bonded": "C to 1 Al and 1 Cu (×2); C to 1 Al; C to 2 Al and 1 Cu"}, "after": {"eV_against_the_top_on_the_structures_mesh": -0.28, "parting_C11–C12_Å": 3.08, "bonded": "C to 1 Al and 1 Cu (×2); C to 1 Al; C to 2 Al and 1 Cu"}}, "at_the_top": {"bonds_to_the_slab_Å": {"C1–Cu(s)": [1.93], "C1–Al(s)": [2.05], "C2–Al(s)": [2.47], "C11–Al(s)": [2.02, 2.08], "C11–Cu(s)": [2.03], "C12–Al(s)": [2.0], "C12–Cu(s)": [2.04]}, "own_bonds_Å": {"C1–C2": 1.25, "C2–C3": 1.4, "C3–C5": 1.37, "C5–C7": 1.43, "C7–C9": 1.37, "C9–C11": 1.45}, "bader_charge_e": -2.84, "bader_charges_e": {"C1": -0.57, "C2": -0.41, "C3": 0.04, "C5": 0.0, "C7": -0.03, "C9": -0.02, "C11": -1.26, "C12": -0.82}, "work_function_eV": {"clean": 4.6, "with_it": 4.26}, "d_band_centre_of_the_bonded_atoms_when_clean_eV": -3.3, "largest_move_of_a_slab_atom_Å": 0.22, "wavenumbers_cm-1": "225i 64 108 115 178 193 230 249 293 320 335 406 422 471 507 525 562 635 686 755 773 828 880 894 906 938 1002 1076 1179 1238 1317 1355 1402 1494 1533 1975 2925 2979 3026 3037 3055 3056", "structure_Å": "C1 0.00 0.00 1.28; C2 -0.80 0.47 2.12; C3 -1.60 1.03 3.13; H4 -2.46 0.45 3.47; C5 -1.27 2.21 3.75; H6 -1.83 2.46 4.66; C7 -0.18 3.07 3.37; H8 0.39 3.48 4.21; C9 0.20 3.47 2.12; H10 1.16 4.02 2.10; C11 -0.47 3.43 0.84; C12 -2.41 4.38 1.36; H13 -1.72 5.14 1.75; H14 -2.84 3.80 2.19; Cu(s) 1.03 -0.75 -0.17; Al(s) -0.26 1.55 -0.03; Al(s) 0.05 4.75 -0.61; Cu(s) -2.18 3.09 -0.20; Al(s) -3.49 5.30 -0.04"}}, "run_times": ["a search for a fragment's poses with the learned potential PET-MAD (86 atoms): 1,206 s on 16 vCPUs (Intel Xeon).", "a search for a step's saddles with the learned potential PET-MAD (86 atoms): 490 s on 16 vCPUs (AMD EPYC).", "rev-vdW-DF2 search for a saddle and its ends in our DFT code, with the learned potential PET-MAD choosing the steps, 2 runs (86 atoms): 481 to 2,155 s each on 16 vCPUs (Intel Xeon).", "rev-vdW-DF2 relaxation of a slab in our DFT code (72 atoms): 53 s on 16 vCPUs (Intel Xeon).", "rev-vdW-DF2 single point on a slab in our DFT code, with a search for lower electronic states, 3 runs (72 to 86 atoms): 18 to 413 s each on 16 vCPUs (AMD EPYC, Intel Xeon).", "r²SCAN+rVV10 single point on a slab in our DFT code, with a search for lower electronic states, 2 runs (72 to 86 atoms): 300 to 322 s each on 16 vCPUs (Intel Xeon).", "optB88-vdW single point on a slab in our DFT code, with a search for lower electronic states, 2 runs (72 to 86 atoms): 32 to 77 s each on 16 vCPUs (Intel Xeon).", "RPBE single point on a slab in our DFT code, with a search for lower electronic states, 2 runs (72 to 86 atoms): 27 to 50 s each on 16 vCPUs (AMD EPYC).", "searches for saddles and their ends with a learned potential, and not DFT (86 atoms): 22 s on one shared H100.", "rev-vdW-DF2 force constants of an adsorbate by finite differences in our DFT code, 3 runs (86 atoms): 406 to 504 s each on 16 vCPUs (AMD EPYC, Intel Xeon)."]}